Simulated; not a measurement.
{"formula": "Ca2Pt5Ag5", "space_group": "Pmmm", "property": "relaxed structure and formation energy", "method": {"name": "r²SCAN", "program": "our DFT code", "known_error": "On alloys and other crystals with few anions or none in our tests, it missed measured formation enthalpies by 0.05 eV per atom and volumes by 1.5% on average. Its competing phases and elements may have used any of our builds. Put on one zero, their energies agreed within 0.13 meV per atom in nine of ten, but about one magnetic run in fifty ended in another state."}, "notes": ["The values with spin–orbit coupling rest on a further run, with no atom moved. All the others leave it out. In our tests on six compounds, our DFT code and VASP differed by 0.01 eV per atom on average in the coupling's effect on the formation energy.", "The hull is built from a list of measured and predicted phases of these elements, in the same method. Most of those were relaxed by a learned potential and then loosely by DFT, which in a few left the potential's cell as it was.", "In our tests the cohesive energies of 22 transition metals missed by 0.4 eV per atom on average, and a compound carries its elements' errors in proportion.", "The states at the Fermi level are averaged over about 0.1 eV.", "A label such as Ca1 counts that element's sites, in the structure's order.", "The formation energy is relative to fcc Ca, fcc Pt and fcc Ag.", "Our list of phases has no other structure of this formula, so none was compared."], "values": {"formation_energy_eV_per_atom": -0.379, "energy_above_hull_meV_per_atom": 161, "cohesive_energy_eV_per_atom": 4.29, "band_gap_eV": 0.0, "states_at_fermi_level_per_eV_per_atom": 0.32, "unenhanced_sommerfeld_coefficient_mJ_per_K2_per_mol_of_atoms": 0.76, "density_g_per_cm3": 11.47, "volume_Å3_per_atom": 19.23, "magnetic_order": "none", "formation_energy_with_spin_orbit_eV_per_atom": -0.359, "band_gap_with_spin_orbit_eV": 0.0, "states_at_fermi_level_with_spin_orbit_per_eV_per_atom": 0.35, "dimensions_of_bonding": 3, "is_polar": false, "nearest_neighbours_Å": {"Pt–Pt": 2.67, "Pt–Ag": 2.74, "Ca–Ag": 3.09}, "neighbours": {"Ca1": "10 Ag (2 at 3.12, 4 at 3.15 and 4 at 3.54 Å) and 8 Pt at 3.58 Å", "Ca2": "6 Ag (2 at 3.09 and 4 at 3.14 Å) and 12 Pt (8 at 3.49 and 4 at 3.54 Å)", "Pt1": "4 Pt at 2.67 Å, 4 Ag at 2.76 Å and 4 Ca at 3.54 Å [distorted icosahedron]", "Pt2": "3 Pt (1 at 2.67, 1 at 2.68 and 1 at 2.75 Å), 5 Ag (2 at 2.74 and 3 at 2.75 Å) and 4 Ca (2 at 3.49 and 2 at 3.58 Å) [distorted icosahedron]", "Ag1": "4 Pt at 2.75 Å, 4 Ag at 2.77 Å and 4 Ca at 3.54 Å [distorted icosahedron]", "Ag2": "6 Pt (4 at 2.74 and 2 at 2.76 Å), 3 Ag (2 at 3.11 and 1 at 3.16 Å) and 3 Ca (1 at 3.12 and 2 at 3.14 Å)", "Ag3": "4 Pt at 2.75 Å, 5 Ag (2 at 2.77, 2 at 3.11 and 1 at 3.20 Å) and 3 Ca (1 at 3.09 and 2 at 3.15 Å)"}, "lowest_mixture_of_other_formulas": [{"formula": "Ca3Pt8Ag", "space_group": "R3m", "share_of_atoms": 0.5, "formation_energy_eV_per_atom": -0.825, "structure_is_from": "Alexandria"}, {"formula": "Ag", "share_of_atoms": 0.375}, {"formula": "CaPt2", "space_group": "Fd-3m", "share_of_atoms": 0.125, "formation_energy_eV_per_atom": -1.024, "structure_is_from": "the Materials Project"}], "energy_above_that_mixture_meV_per_atom": 161}, "structure": {"cell": {"a": 4.531, "b": 5.427, "c": 9.386}, "sites": [["Ca", "1a", 0, 0, 0], ["Ca", "1g", 0, 0.5, 0.5], ["Pt", "1d", 0.5, 0, 0.5], ["Pt", "4v", 0.5, 0.2529, 0.256], ["Ag", "1f", 0.5, 0.5, 0], ["Ag", "2q", 0, 0, 0.3319], ["Ag", "2r", 0, 0.5, 0.1707]], "relaxed_in": "r²SCAN", "before_relaxation": {"source": "a guess, made by putting other elements into a known structure and scaling its cell", "space_group": "Pmmm", "cell": {"a": 4.245, "b": 5.766, "c": 9.701}, "sites": [["Ca", "1a", 0, 0, 0], ["Ca", "1g", 0, 0.5, 0.5], ["Pt", "1d", 0.5, 0, 0.5], ["Pt", "4v", 0.5, 0.2525, 0.2445], ["Ag", "1f", 0.5, 0.5, 0], ["Ag", "2q", 0, 0, 0.3318], ["Ag", "2r", 0, 0.5, 0.1617]]}}, "notes_on_the_results": {"notes": ["DFT reaches this structure both by itself and after a learned potential has taken the relaxation's first steps. No distortion of lower symmetry was looked for, except any that an order of spins or orbitals brings, so the crystal may be unstable against one.", "No lower state came from starting with parallel spins."]}, "run_times": {"relaxation_and_ground_state": ["The learned potential PET-MAD, first guess at the structure, which DFT may not use (12 atoms): 12 s on 4 vCPUs (AMD EPYC).", "Our DFT code, r²SCAN single point, 5 runs (12 atoms): from 21 s (144 k-points, light settings) to 38 s (144 k-points, spin-polarised, light settings) on 4 vCPUs (Intel Xeon), summing to 2.5 min.", "Our DFT code, r²SCAN single point (12 atoms, 392 k-points): 7 s on 16 vCPUs (AMD EPYC).", "Our DFT code, r²SCAN relaxation, 3 runs (12 atoms): from 7 s (105 k-points, 5 steps) to 13 s (392 k-points, 4 steps) on 16 vCPUs (AMD EPYC), summing to 28 s.", "Our DFT code, r²SCAN relaxation (12 atoms, 64 k-points, 3 steps): 23 s on 4 vCPUs (Intel Xeon).", "Our DFT code, r²SCAN single point with band energies (12 atoms, 180 k-points, bands at 195 k-points): 25 s on 16 vCPUs (Intel Xeon).", "Our DFT code, r²SCAN single point with density of states (12 atoms, 96 k-points, 768-point k-mesh for the density of states): 13 s on 16 vCPUs (AMD EPYC).", "Our DFT code, r²SCAN+SOC single point with density of states (12 atoms, 96 k-points, 768-point k-mesh for the density of states): 95 s on 16 vCPUs (Intel Xeon).", "Together these used 57 vCPU-minutes."]}}